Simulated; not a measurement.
{"formula": "Cs3Y2I9", "space_group": "P6_3/mmc", "property": "effective masses", "method": {"name": "r²SCAN+rVV10 without spin–orbit coupling or phonons, as the bare bands' conductivity masses, averaged over each edge's carriers at 300 K", "program": "The DFT code and BoltzTraP2 26.3.1", "known_error": "In our tests against HSE06 with spin–orbit coupling, r²SCAN's mean masses were 8% off for the electrons of 12 semiconductors and 13% off for the holes of nine, which were mostly too light."}, "notes": ["A carrier's mass is the harmonic mean over directions.", "The distance to the next band is the least at one k-point, among the states within 0.1 eV of the edge.", "Spin–orbit coupling on its heavy atoms can change the masses markedly.", "The remaining notes are on the crystal's structure and ground state.", "The gap of a halide in r²SCAN+rVV10 is typically 25 to 35% too narrow, by our tests.", "With spin–orbit coupling a gap in r²SCAN+rVV10 is usually too narrow, so it needn't be nearer the real one than the gap without."], "caution": "The crystal's structure or ground state is in some doubt; see the notes after the results.", "structure": {"cell": {"a": 8.358, "c": 21.084}, "sites": [["Cs", "2b", 0, 0, 0.25], ["Cs", "4f", "1/3", "2/3", 0.0711], ["Y", "4f", "1/3", "2/3", 0.6549], ["I", "6h", 0.5006, 0.0012, 0.25], ["I", "12k", 0.1614, 0.3228, 0.5831]], "relaxed_in": "r²SCAN+rVV10", "starting_structure": "a measured one from the Crystallography Open Database"}, "values": {"electron_mass_mₑ": 0.91, "electron_masses_by_direction_mₑ": {"in the ab plane": 0.9, "along c": 0.94}, "electron_density_of_states_mass_mₑ": 0.85, "effective_density_of_conduction_states_at_300_K_per_cm3": 2e+19, "conduction_bottom_at": "Γ", "distance_to_the_next_conduction_band_eV": 0.0, "hole_mass_mₑ": 1.8, "hole_masses_by_direction_mₑ": {"in the ab plane": 1.4, "along c": 4.9}, "hole_density_of_states_mass_mₑ": 2.1, "effective_density_of_valence_states_at_300_K_per_cm3": 7.4e+19, "valence_top_at": "Γ", "distance_to_the_next_valence_band_eV": 0.0}, "ground_state": {"method": "r²SCAN+rVV10", "program": "dft", "energy_above_hull_meV_per_atom": 1, "magnetic_order": "none"}, "notes_on_the_results": {"notes": ["The remaining notes are on the crystal's structure and ground state.", "The ground state's band edges weren't searched for again with spin–orbit coupling, so its gap with that may be too wide."]}, "run_times": {"this_property": ["r²SCAN+rVV10 single point with band energies, 6 runs (28 atoms, 18 k-points): from 19 s (bands at 10 k-points) to 2.7 min (bands at 320 k-points) on 16 vCPUs (AMD EPYC), summing to 8.3 min.", "BoltzTraP2, band interpolation and Boltzmann transport (28 atoms, 15 bands, 207 irreducible k-points): 7 s on 4 vCPUs (AMD EPYC).", "Together these used 2.2 vCPU-hours."]}}